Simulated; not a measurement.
{"title": "SiH₂* → SiH* + H*, bridging the two atoms of one dimer (Si and Si) on Si(001)-2×1, with one P atom just under the site", "sort": "decomposition of an adsorbed fragment", "process": "epitaxy on Si from the vapour, or its doping, pretreatment or contamination", "equation": "SiH₂* → SiH* + H*", "surface": "Si(001)-2×1, with one P atom just under the site: rows of dimers, eight to a cell. It is clean but for the reacting site. The site is the two atoms of one dimer (Si and Si), which the group bridges. In the equation, * marks a group on the surface.", "series": [{"series": "decomposition of an adsorbed fragment, as a guest atom changes (reaction: SiH₂* → SiH* + H*; crystal: Si; face: (001)-2×1; cover of the other sites: none; bridging the two atoms of one dimer (Si and Si))", "what_changes": "a guest atom", "here": "with one P atom just under the site"}, {"series": "decomposition of an adsorbed fragment, as the site changes (reaction: SiH₂* → SiH* + H*; crystal: Si; face: (001)-2×1; cover of the other sites: none; a guest atom: with one P atom just under the site)", "what_changes": "the site", "here": "bridging the two atoms of one dimer (Si and Si)"}], "method": {"slab": "The slab has 7 atomic layers, and was built at the bulk's r²SCAN+rVV10 lattice constants. Its lowest two layers are held, as is the underside's ending of H. The top's reconstruction and cover were chosen, and weren't tested against others. For this record DFT relaxed all but the 64 held atoms of the slab's 147 (Si₁₁₂PH₃₄), in a periodic cell of 15.37 by 15.37 Å at 90° (2.36 nm²) that is 25 Å high.", "dft": "Plane-wave PAW DFT in our DFT code, with a cutoff of 510 eV (around which the plane waves fade out), the single k-point (0.25, 0.25), Gaussian smearing of 0.02 eV and a dipole correction. Structures were converged on r²SCAN+rVV10's own forces, to 0.03 eV/Å unless a doubt says otherwise, by our optimiser, in which a learned potential only chooses the next point. Each energy is then a single point with a search for lower electronic states, magnetic ones included. The values in HSE06-D3(BJ), rev-vdW-DF2 and RPBE are such single points on r²SCAN+rVV10's structures, and not those methods' own minima or saddles. RPBE has no dispersion term, so can put a state that dispersion binds, as it does a large adsorbed molecule, far too high.", "search": "Paths were searched with the potential PET-MAD (PET-MAD-S 1.6, learned from r²SCAN without spin), with D3(BJ) added. From 4 choices of reacting atoms it relaxed 98 poses with the bonds half made, tried to climb from 5 of them to saddles, and drove the bonds from 10 other starts, and found 14 paths, repeats included. 4 of the lowest paths were then tried in DFT. The record gives one that runs downhill from the gas if there is one, and otherwise the lowest, preferring those without side reactions. Each saddle has a negative curvature in DFT, and was followed down on both sides. A lower path, or another reaction altogether, may exist.", "zero_point_terms": "They are harmonic, from the vibrations of 9 atoms at and around the reacting bonds, with all the others held. Each is for r²SCAN+rVV10's own states, and needn't suit a method whose value is between others."}, "known_errors": ["This sort of step missed our check against measurements. Against a barrier that we estimated from the measured lifetime of SiH₃ on Si(001) and an assumed prefactor, with zero-point terms added and the lowest of our mechanisms, r²SCAN+rVV10 was 0.34 eV too low (36% of its size). On the same structures the error was 0.34 eV (37%) in HSE06-D3(BJ), 0.53 eV (56%) in rev-vdW-DF2, 0.40 eV (43%) in RPBE.", "In 94 random steps of this kind, a second search with two to four times the tries found a path more than 0.1 eV lower, or one with no barrier, in 6, where barriers averaged 1.0 eV. Six slower ones hadn't ended, and neither search can find a mechanism that wasn't among its routes.", "On our structures, mostly of non-metals, VASP's single points repeated 133 of r²SCAN+rVV10's barriers to 0.008 eV on average (1% of their mean size), and 159 reaction energies to 0.012 eV (1%). A finer k-mesh moved such values by under 0.01 eV on average (under 1%), and by 0.17 eV at most.", "Energies are electronic ones, extrapolated to no smearing, with no zero-point, thermal or entropy terms and no spin–orbit coupling. They hold for this slab and coverage, and the slab's size wasn't varied for this case."], "reacting_bonds": {"site_and_mechanism": "the group's H moves to a surface Si atom that is two bonds from its site", "bonds_to_form": ["H147–Si8"], "bonds_to_break": ["Si145–H147"]}, "outcome": "One saddle was found on the path.", "values": [{"quantity": "barrier", "definition": "The energy of the saddle less that of the surface before the step.", "eV": {"r²SCAN+rVV10": 0.72, "HSE06-D3(BJ)": 0.82, "rev-vdW-DF2": 0.61, "RPBE": 0.64}, "agreement": "The slab's 3 methods with dispersion span 0.21 eV, or 29% of r²SCAN+rVV10's value.", "zero_point_term_to_add_eV": {"r²SCAN+rVV10": -0.1}}, {"quantity": "reverse barrier", "definition": "The energy of the saddle less that of the path's end.", "eV": {"r²SCAN+rVV10": 0.89, "HSE06-D3(BJ)": 0.87, "rev-vdW-DF2": 0.81, "RPBE": 0.84}, "agreement": "The slab's 3 methods with dispersion span 0.08 eV, or 9% of r²SCAN+rVV10's value.", "zero_point_term_to_add_eV": {"r²SCAN+rVV10": -0.1}}, {"quantity": "reaction energy", "definition": "The energy of the path's end less that of the surface before the step. It's negative where the step releases energy. The product is the minimum in which this path ends, and may not be the lowest.", "eV": {"r²SCAN+rVV10": -0.18, "HSE06-D3(BJ)": -0.04, "rev-vdW-DF2": -0.2, "RPBE": -0.2}, "agreement": "The slab's 3 methods with dispersion agree on the sign, and span 0.16 eV, or 89% of r²SCAN+rVV10's value. RPBE, without dispersion, has the same sign as r²SCAN+rVV10.", "zero_point_term_to_add_eV": {"r²SCAN+rVV10": 0.0}}], "rate_constants": {"about": "log₁₀ of rates in s⁻¹ over one saddle at one site, by harmonic transition-state theory. Each takes its method's energies, and r²SCAN+rVV10's quantum vibrations of the atoms that the zero-point terms cover, with those under 50 cm⁻¹ raised to that. The spread is that of the methods with dispersion. It isn't the whole error, since tunnelling, other paths, anharmonic motion and the other atoms' entropy are left out. None is given where a barrier is too low for the theory, or from a molecule that the method binds by under 3kT. They haven't been checked against measurements, and aren't rates of growth or etching.", "tables": [{"of": "From the surface before the step over the saddle.", "rates": [{"celsius": 400, "log10_per_second": {"r²SCAN+rVV10": 8.1, "HSE06-D3(BJ)": 7.3, "rev-vdW-DF2": 8.8, "RPBE": 8.6}, "spread_in_decades": 1.5}, {"celsius": 600, "log10_per_second": {"r²SCAN+rVV10": 9.2, "HSE06-D3(BJ)": 8.6, "rev-vdW-DF2": 9.8, "RPBE": 9.6}, "spread_in_decades": 1.2}, {"celsius": 800, "log10_per_second": {"r²SCAN+rVV10": 9.9, "HSE06-D3(BJ)": 9.4, "rev-vdW-DF2": 10.4, "RPBE": 10.2}, "spread_in_decades": 1.0}, {"celsius": 1000, "log10_per_second": {"r²SCAN+rVV10": 10.4, "HSE06-D3(BJ)": 10.0, "rev-vdW-DF2": 10.8, "RPBE": 10.7}, "spread_in_decades": 0.8}]}, {"of": "Backwards from the path's end over the saddle.", "rates": [{"celsius": 400, "log10_per_second": {"r²SCAN+rVV10": 7.1, "HSE06-D3(BJ)": 7.3, "rev-vdW-DF2": 7.7, "RPBE": 7.5}, "spread_in_decades": 0.6}, {"celsius": 600, "log10_per_second": {"r²SCAN+rVV10": 8.6, "HSE06-D3(BJ)": 8.7, "rev-vdW-DF2": 9.0, "RPBE": 8.9}, "spread_in_decades": 0.4}, {"celsius": 800, "log10_per_second": {"r²SCAN+rVV10": 9.5, "HSE06-D3(BJ)": 9.6, "rev-vdW-DF2": 9.9, "RPBE": 9.7}, "spread_in_decades": 0.4}, {"celsius": 1000, "log10_per_second": {"r²SCAN+rVV10": 10.1, "HSE06-D3(BJ)": 10.2, "rev-vdW-DF2": 10.4, "RPBE": 10.3}, "spread_in_decades": 0.3}]}]}, "notes": ["A separate search over sites and conformers found no product of this equation alone that lies more than 0.05 eV below this path's.", "HSE06-D3(BJ)'s values are less sure, since the program warned of the surface before the step, the saddle and the path's end (dispersion reference change)."], "states": {"about": "All of these are r²SCAN+rVV10's, unless a key names another method. An atom's number is its place in the cell, and a bonded neighbour is any atom within about 1.3 times the sum of the covalent radii, which at a saddle can be a mere contact. Energies count from the surface before the step, with any arriving gas far away. An imaginary wavenumber is from DFT's curvature along a direction that the optimiser's model gave, so its size is a lower limit. Stiff vibrations are the harmonic ones above 1300 cm⁻¹, of the atoms around the reacting bonds alone. Bader's charges are left out where their basins were doubtful, and on a slab with covalent bonds between like atoms, where their signs can mislead. Löwdin's are on another scale, and are too positive by the electrons that their orbitals miss, as their mean shows. Atoms' moments are Hirshfeld's. A slab's gap and edges are those of the whole thin slab at its k-points, surface states and underside included, so they aren't the material's own. Those points omit Γ, so they can overstate even the slab's gap, and serve only to compare states. The dipole is the whole cell's, and is positive where its positive end is on top.", "in_order": [{"state": "the surface before the step", "is": "a minimum", "energy_eV": 0.0, "lengths_Å": {"H147–Si8": 3.72, "Si145–H147": 1.48}, "stiff_vibrations_per_cm": [2203, 2232], "bonded_neighbours_Å": {"Si8": "Si24 2.33, Si20 2.35, Si7 2.43", "Si145": "H147 1.48, H146 1.48, Si11 2.33, Si12 2.33", "H147": "Si145 1.48"}, "loewdin_charges_e": {"Si8": 0.04, "Si145": 0.35, "H147": -0.03, "mean of all atoms": 0.04}, "moments_muB": {"cell": 1.0, "Si8": 0.54}, "gap_eV": {"r²SCAN+rVV10": 0.37, "HSE06-D3(BJ)": 0.67}, "band_edges_from_the_vacuum_eV": {"r²SCAN+rVV10": {"highest_filled": -5.01, "lowest_empty": -4.64}, "HSE06-D3(BJ)": {"highest_filled": -5.11, "lowest_empty": -4.44}}, "dipole_e_Å": -0.22}, {"state": "the path's start", "is": "a minimum", "energy_eV": 0.0, "lengths_Å": {"H147–Si8": 3.72, "Si145–H147": 1.48}}, {"state": "the saddle", "is": "a saddle", "energy_eV": 0.72, "lengths_Å": {"H147–Si8": 1.79, "Si145–H147": 1.74}, "angles_deg": {"Si145–H147–Si8": 129}, "imaginary_wavenumber_per_cm": 574, "stiff_vibrations_per_cm": [2152], "bonded_neighbours_Å": {"Si8": "H147 1.79, Si24 2.34, Si20 2.40, Si7 2.41", "Si145": "H146 1.49, H147 1.74, Si12 2.35, Si11 2.37", "H147": "Si145 1.74, Si8 1.79"}, "loewdin_charges_e": {"Si8": 0.1, "Si145": 0.3, "H147": -0.05, "mean of all atoms": 0.04}, "moments_muB": {"cell": 1.0, "Si8": 0.23, "Si145": 0.17}, "gap_eV": {"r²SCAN+rVV10": 0.31, "HSE06-D3(BJ)": 0.61}, "dipole_e_Å": -0.25}, {"state": "the path's end", "is": "a minimum", "energy_eV": -0.18, "lengths_Å": {"H147–Si8": 1.5, "Si145–H147": 3.35}, "stiff_vibrations_per_cm": [2138, 2147], "bonded_neighbours_Å": {"Si8": "H147 1.50, Si24 2.33, Si20 2.34, Si7 2.39", "Si145": "H146 1.49, Si11 2.30, Si12 2.42, Si7 2.53", "H147": "Si8 1.50"}, "loewdin_charges_e": {"Si8": 0.15, "Si145": 0.24, "H147": -0.04, "mean of all atoms": 0.04}, "moments_muB": {"cell": 1.0, "Si7": 0.19}, "gap_eV": {"r²SCAN+rVV10": 0.23, "HSE06-D3(BJ)": 0.47}, "dipole_e_Å": -0.22, "other_bonds_since_the_reactants": "Si7–Si145 formed"}]}, "structures": {"about": "Positions in Å of the reacting groups and the atoms that hold them, with the vacuum along +z. The slab is periodic in its plane, so two bonded atoms may be printed a cell apart. The minima and saddles are r²SCAN+rVV10's.", "the path's start": "Si7 8.24 3.94 15.25; Si8 10.64 3.82 14.89; Si11 8.34 7.63 14.78; Si12 10.76 7.67 14.88; Si20 11.40 1.88 13.82; Si24 11.41 5.71 13.77; Si145 9.47 7.50 16.81; H146 9.34 8.67 17.72; H147 9.55 6.21 17.53", "the saddle": "Si7 8.24 4.06 15.17; Si8 10.65 3.95 14.96; Si11 8.39 7.54 14.83; Si12 10.77 7.61 14.88; Si20 11.42 1.94 13.90; Si24 11.41 5.73 13.65; Si145 9.60 6.48 16.57; H146 9.50 6.84 18.02; H147 10.57 5.05 16.37", "the path's end": "Si7 8.55 4.24 15.15; Si8 10.90 3.85 14.90; Si11 8.27 7.64 14.75; Si12 10.65 7.47 15.03; Si20 11.42 1.86 13.81; Si24 11.44 5.74 13.66; Si145 9.06 6.34 16.47; H146 8.94 6.51 17.95; H147 11.44 3.98 16.29"}, "run_times": ["relaxations with the learned potential PET-MAD and D3(BJ) (147 atoms): 40 s on 8 vCPUs (Intel Xeon).", "r²SCAN+rVV10 relaxation in our DFT code, with the learned potential PET-MAD choosing the steps, 9 runs (147 atoms): 217 to 2,449 s each on 16 vCPUs (AMD EPYC, Intel Xeon).", "r²SCAN+rVV10 single point in our DFT code, with a search for lower electronic states, 12 runs (147 atoms): 122 to 829 s each on 16 vCPUs (AMD EPYC, AMD EPYC 9755, Intel Xeon).", "search for the step's paths with the learned potential PET-MAD and D3(BJ) (147 atoms): 1,029 s on 16 vCPUs (AMD EPYC).", "r²SCAN+rVV10 search for saddles and their ends in our DFT code, with the learned potential PET-MAD choosing the steps (147 atoms): 3,568 s on 16 vCPUs (AMD EPYC).", "rev-vdW-DF2 single point in our DFT code, with a search for lower electronic states (147 atoms): 141 s on 16 vCPUs (AMD EPYC).", "RPBE single point in our DFT code, with a search for lower electronic states (147 atoms): 121 s on 16 vCPUs (AMD EPYC).", "HSE06-D3(BJ) single point in our DFT code, with a search for lower electronic states (147 atoms): 19 s on one H200.", "rev-vdW-DF2 single points on 2 structures in our DFT code, with a search for lower electronic states (147 atoms): 396 s on 16 vCPUs (AMD EPYC).", "RPBE single points on 2 structures in our DFT code, with a search for lower electronic states (147 atoms): 345 s on 16 vCPUs (AMD EPYC).", "HSE06-D3(BJ) single points on 2 structures in our DFT code, with a search for lower electronic states (147 atoms): 42 s on one H200.", "r²SCAN+rVV10 force constants by finite differences in our DFT code, 3 runs (147 atoms): 1,506 to 1,737 s each on 16 vCPUs (AMD EPYC).", "search for the lowest product with the learned potential PET-MAD and D3(BJ) (147 atoms): 240 s on 16 vCPUs (Intel Xeon)."]}